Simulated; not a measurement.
{"formula": "HgZn3O4", "space_group": "Pmn2_1", "property": "Seebeck coefficient against doping and temperature", "of": {"carriers": "electrons"}, "method": {"name": "Boltzmann equation at a constant relaxation time, on r²SCAN's bands with spin–orbit coupling", "program": "The DFT code and BoltzTraP2 26.3.1", "known_error": "In our tests on six undoped semimetals at 300 K, it had the wrong sign in four, and missed the measured coefficients by 9 to 177 μV/K. In later tests with the DFT code on ScAs and WSi₂, whose bands overlap by over 1 eV, it had the right signs, and missed their small coefficients by up to 7 μV/K. In our tests on 18 doped crystals with gaps under 1 eV in r²SCAN, it missed 76 measured coefficients by 24 μV/K in the median, and nine in ten by under 100."}, "notes": ["BoltzTraP2 interpolated the bands from 67 k-points that symmetry leaves distinct, and misses further points near the edges by about 3 meV.", "The undoped values hang on the gap, and the coefficient above all on the assumption that electrons and holes have the same relaxation time.", "Each mass is that of one parabolic band with as many electrons and the same conductivity or Seebeck coefficient. Those are of the electrons alone, and count the undoped crystal's own among them.", "The values without an axis are for grains of all orientations side by side.", "While one sign of carrier conducts, the coefficient depends on how the relaxation time changes with energy, and not on its length. The second set of values has scattering in proportion to the density of states, which in doped crystals missed measurements by more, nearly always falling short, and sometimes had the wrong sign.", "Doping only moves the Fermi level in the static crystal's bands, which is crude at 10²¹ per cm³. Phonon drag and polarons are left out, and whether the crystal can be so doped or so heated isn't calculated.", "The remaining notes are on the crystal's structure and ground state.", "The ground state's two gaps alone don't show whether spin–orbit coupling has inverted the bands.", "The gap of an oxide of Zn, Cd, In or tetravalent Sn in r²SCAN is often half the real one."], "caution": "Some of these results are doubtful; see the notes after them.", "structure": {"cell": {"a": 6.677, "b": 5.777, "c": 5.411}, "sites": [["Hg", "2a", 0, 0.1637, 0], ["Zn", "2a", 0, 0.8217, 0.4977], ["Zn", "4b", 0.2486, 0.336, 0.4956], ["O", "2a", 0, 0.157, 0.4234], ["O", "2a", 0, 0.7935, 0.861], ["O", "4b", 0.2266, 0.6501, 0.3578]], "relaxed_in": "r²SCAN", "starting_structure": "a calculated one from the Alexandria database"}, "values": {"net_doping_per_cm3": [1e+18, 1e+19, 1e+20, 1e+21], "seebeck_coefficient_microvolt_per_K": {"300 K": [-135, -63, -26, null], "600 K": [-109, -107, -52, null], "900 K": [-96, -104, -77, null]}, "seebeck_coefficient_with_scattering_by_density_of_states_microvolt_per_K": {"300 K": [-68, -11, -3, null], "600 K": [-57, -33, -6, null], "900 K": [-48, -41, -11, null]}, "seebeck_coefficient_by_axis_microvolt_per_K": {"a": {"300 K": [-128, -60, -25, null], "600 K": [-104, -103, -49, null], "900 K": [-93, -100, -73, null]}, "b": {"300 K": [-135, -62, -26, null], "600 K": [-108, -106, -52, null], "900 K": [-93, -101, -77, null]}, "c": {"300 K": [-145, -67, -28, null], "600 K": [-118, -114, -55, null], "900 K": [-103, -110, -81, null]}}, "conductivity_over_relaxation_time_1e18_per_ohm_m_s": {"300 K": [0.4, 2.0, 11, null], "600 K": [1.3, 2.1, 10, null], "900 K": [2.9, 3.3, 10, null]}, "conductivity_over_relaxation_time_by_axis_1e18_per_ohm_m_s": {"a": {"300 K": [0.49, 2.3, 11, null], "600 K": [1.5, 2.4, 11, null], "900 K": [3.1, 3.6, 11, null]}, "b": {"300 K": [0.4, 2.0, 10, null], "600 K": [1.3, 2.1, 10, null], "900 K": [2.8, 3.2, 9.8, null]}, "c": {"300 K": [0.32, 1.8, 10, null], "600 K": [1.2, 1.9, 10, null], "900 K": [2.7, 3.1, 10, null]}}, "undoped_seebeck_coefficient_microvolt_per_K": {"300 K": -146, "600 K": -107, "900 K": -95}, "undoped_seebeck_coefficient_with_scattering_by_density_of_states_microvolt_per_K": {"300 K": -102, "600 K": -60, "900 K": -49}, "undoped_seebeck_coefficient_by_axis_microvolt_per_K": {"a": {"300 K": -135, "600 K": -102, "900 K": -92}, "b": {"300 K": -150, "600 K": -106, "900 K": -92}, "c": {"300 K": -158, "600 K": -116, "900 K": -102}}, "undoped_conductivity_over_relaxation_time_1e18_per_ohm_m_s": {"300 K": 0.25, "600 K": 1.3, "900 K": 2.8}, "undoped_conductivity_over_relaxation_time_by_axis_1e18_per_ohm_m_s": {"a": {"300 K": 0.3, "600 K": 1.4, "900 K": 3.1}, "b": {"300 K": 0.24, "600 K": 1.2, "900 K": 2.8}, "c": {"300 K": 0.19, "600 K": 1.1, "900 K": 2.6}}, "undoped_carriers_of_each_sign_per_cm3": {"300 K": 6.9e+17, "600 K": 5.8e+18, "900 K": 1.8e+19}, "fermi_level_above_the_conduction_band_bottom_eV": {"300 K": [0.05, 0.18, 0.49, null], "600 K": [0.11, 0.17, 0.48, null], "900 K": [0.18, 0.21, 0.46, null]}, "conductivity_mass_in_electron_masses": {"300 K": [0.09, 0.14, 0.27, null], "600 K": [0.14, 0.16, 0.27, null], "900 K": [0.19, 0.2, 0.28, null]}, "seebeck_mass_in_electron_masses": {"300 K": [0.067, 0.099, 0.19, null], "600 K": [0.099, 0.11, 0.19, null], "900 K": [0.13, 0.14, 0.19, null]}, "highest_power_factor_over_relaxation_time_1e10_W_per_m_K2_s": {"300 K": 0.82, "600 K": 2.8, "900 K": 6.0}, "doping_at_that_power_factor_per_cm3": {"300 K": 3e+18, "600 K": 5e+19, "900 K": 1e+20}, "seebeck_coefficient_at_that_power_factor_microvolt_per_K": {"300 K": -96, "600 K": -69, "900 K": -73}, "with_a_coefficient_of_at_least_100_microvolt_per_K": {"highest_power_factor_over_relaxation_time_1e10_W_per_m_K2_s": {"300 K": 0.82, "600 K": 2.6, "900 K": 5.2}, "doping_at_that_power_factor_per_cm3": {"300 K": 3e+18, "600 K": 1e+19, "900 K": 4e+19}, "seebeck_coefficient_at_that_power_factor_microvolt_per_K": {"300 K": -101, "600 K": -101, "900 K": -101}}, "gap_of_these_bands_eV": 0.08}, "ground_state": {"method": "r²SCAN", "program": "dft", "energy_above_hull_meV_per_atom": 54, "magnetic_order": "none"}, "notes_on_the_results": {"notes": ["The undoped crystal's own electrons and holes change the coefficient by 10 μV/K or more up to 10¹⁸ per cm³ at 300 K, up to 10¹⁹ at 600 K and up to 10¹⁹ at 900 K, and the second set's often at heavier doping and lower temperature too. Those values hang on the gap, and on giving electrons and holes the same relaxation time. r²SCAN usually makes a gap too narrow. HSE06 gives these bands a gap of 1.22 eV.", "The bands have a gap of 0.08 eV, against a gap of 0.11 eV without spin–orbit coupling. A narrow gap or an overlap can change much with the method, and these results with it.", "Within 0.3 eV of their bottom, the conduction bands have minima at Γ (one valley).", "A null Seebeck coefficient at one doping is where the Fermi level would lie over 0.5 eV beyond the gap, which wasn't calculated.", "The highest power factor is sought among the dopings of 10¹⁷ to 10²¹ per cm³ that give the coefficient the carriers' own sign, and leave the Fermi level within 0.5 eV of the gap. At 900 K it is still rising at one of those limits. At 300, 600 and 900 K its coefficient is under 100 μV/K in size, so the carriers' own conduction of heat would leave a poor thermoelectric."]}, "run_times": {"this_property": ["r²SCAN+SOC single point with band energies, 4 runs (16 atoms, 96 k-points): from 17 s (bands at 4 k-points) to 35 s (bands at 45 k-points) on 16 vCPUs (AMD EPYC), summing to 1.7 min.", "BoltzTraP2, band interpolation and Boltzmann transport (16 atoms, 18 bands, 67 irreducible k-points): 18 s on 4 vCPUs (AMD EPYC).", "BoltzTraP2, band interpolation and search for valleys (16 atoms, 18 bands, 67 irreducible k-points): 13 s on 4 vCPUs (AMD EPYC).", "Together these used 29 vCPU-minutes."]}}